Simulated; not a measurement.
{"conductor": "Mo (bcc)", "grain_boundary": "asymmetric 33.6° boundary (-2 -13 5)/(-3 -3 2) (Σ33)", "guest": "O", "series": ["One O atom in each repeat of the asymmetric 33.6° boundary (-2 -13 5)/(-3 -3 2) (Σ33) of Mo (bcc)"], "method_of_the_energies": "Plane-wave PAW DFT in our DFT code, at 0 K, without vibrations or spin–orbit coupling. The periodic cell has 282 atoms, and two boundaries about 16 Å apart, which an inversion makes alike. r²SCAN relaxed its atoms (to 0.015 eV/Å, on a coarser mesh, and without the program's test for saddles) and its third vector. The energies are single points on a mesh of 16 k-points in the whole zone, in a single layer along the normal, with a Gaussian smearing of 0.15 eV extrapolated to none, and with the search for lower electronic states on. Those in PBEsol and RPBE are on r²SCAN's structures, scaled evenly to each method's own bulk volume. The plane waves fade out smoothly around 540 eV in r²SCAN, 510 eV in PBEsol and 510 eV in RPBE. The segregation energy is the cost of moving the guest to the boundary from the perfect crystal, so a negative one favours the boundary. In the perfect crystal the guest has the lowest of 3 forms that r²SCAN relaxed, in holes that a learned potential proposed or in an atom's place. That cell is fixed, and has 144 sites and 64 k-points. Any of the host's atoms that are gained or lost count at the bulk's energy. The clean boundary has the same cutoffs and k-points.", "method_of_the_resistance": "Landauer transmission at zero bias between two semi-infinite perfect crystals, from plane-wave PAW DFT in our DFT code, in r²SCAN, PBEsol and LAK (the meta-GGA of Lebeda, Aschebrock and Kümmel), all on one structure. The junction's potential comes from a slab of 407 atoms, with about 15 Å or more of each crystal, k-points that span 38 Å or more, a Gaussian smearing of 0.1 eV and no search for lower electronic states. Each crystal's potential comes from a bulk run of its own. The plane waves fade out smoothly around 540 eV in r²SCAN, 510 eV in PBEsol and 570 eV in LAK. The conductance per area, G, is averaged over the electrons' energies at 300 K, with the atoms at rest, and is summed over 42 inequivalent k-points in r²SCAN, on a fixed mesh of 10×8. With G₁ and G₂ the perfect crystals' ballistic conductances, the specific resistance is 1/G − (1/G₁ + 1/G₂)/2, a formula that takes the arriving electrons' directions to be randomised. 1 fΩ m² is 10⁻¹⁵ Ω m². The junction is one boundary of the periodic cell, cut midway to the next on each side, and not relaxed again. The program's second, refined self-consistent run was left out.", "structure_found_by": "The clean boundary is the lowest that r²SCAN relaxed after a search on learned potentials. The learned potential PET-MAD relaxed one O atom in each of 231 of the boundary's holes, which gave 90 unlike sites that lie within 4 Å of its plane and beside a disturbed atom. This series takes that potential's three lowest, and others spread evenly over its ranks. This one was number 28 from the lowest, and r²SCAN relaxed it, with no annealing. The guests repeat with the cell.", "tests": "For three lone O and C atoms at such boundaries in Ru and Cu, finer meshes at the boundary changed the segregation energy by at most 0.025 eV (2.5%). A finer sum over k-points, with 15 Å of each crystal in place of 11, changed the added resistance by at most 3% of itself. Thicker grains weren't tested with a guest. Without one, grains about 1.7 times as thick changed the resistance by 7% in MoSi2, by 4% in Cu and by under 2% in seven other conductors. On 15 ordered grain boundaries in 11 conductors, 25 Å of each crystal in the slab changed the resistance by at most 0.5%. As a second code, SIESTA with TBtrans repeated 21 of our smaller general boundaries and faults in PBEsol, on the same structures and by the same formula. Of those, 9 had guests, and all were drawn at random. Our DFT code's whole resistance differed from SIESTA's by a median 0.9%, and by at most 19%.", "lab_check": "We found no usable measurement of what a known amount of an impurity adds to a boundary's resistance. On elemental metals' clean boundaries this method missed its lab check, as in earlier studies, since real polycrystals resisted up to several times as much. These energies haven't been compared with measurements.", "geometry": {"chosen": "At random, from the boundaries with unlike planes on the two sides that fit a small periodic cell, are turned by over 15° and lie over 10° from a symmetric one, leaving out those near Σ3 to Σ11. It stands for a general boundary, but isn't a draw from a real film's.", "lower grain": {"plane": "(-2 -13 5)", "along_x": "[-1 -1 -3]"}, "upper grain": {"plane": "(-3 -3 2)", "along_x": "[-1 -1 -3]"}, "disorientation_deg": 33.6, "that_smallest_equivalent_rotation's_axis_from_the_boundary's_normal_deg": 90, "sigma": 33, "largest_strain_of_either_grain_in_the_plane_percent": 0.0, "r²SCAN_lattice_constants_A": [3.151, 3.151, 3.151]}, "guests_per_nm2": 0.72, "segregation_energy_eV": {"r²SCAN": -2.07, "PBEsol": -2.08, "RPBE": -1.95}, "resistance": {"r²SCAN": {"specific_resistance_fOhm_m2": 0.874, "conductance_per_fOhm_m2": 0.5891, "perfect_crystal's_ballistic_conductance_per_fOhm_m2": {"lower grain": 1.22, "upper grain": 1.21}, "percent_of_channels_reflected": {"lower grain": 51.8, "upper grain": 51.1}, "percent_that_must_reflect_for_want_of_a_channel_at_the_same_wavevector_of_this_cell": {"lower grain": 6.0, "upper grain": 4.0}, "change_in_the_resistance_on_every_other_k_point_percent": 0.8}, "PBEsol": {"specific_resistance_fOhm_m2": 0.844, "conductance_per_fOhm_m2": 0.6092, "perfect_crystal's_ballistic_conductance_per_fOhm_m2": {"lower grain": 1.27, "upper grain": 1.24}, "percent_of_channels_reflected": {"lower grain": 51.8, "upper grain": 51.0}, "percent_that_must_reflect_for_want_of_a_channel_at_the_same_wavevector_of_this_cell": {"lower grain": 5.0, "upper grain": 4.0}, "change_in_the_resistance_on_every_other_k_point_percent": 0.7}, "LAK": {"specific_resistance_fOhm_m2": 0.925, "conductance_per_fOhm_m2": 0.5625, "perfect_crystal's_ballistic_conductance_per_fOhm_m2": {"lower grain": 1.18, "upper grain": 1.17}, "percent_of_channels_reflected": {"lower grain": 52.3, "upper grain": 51.8}, "percent_that_must_reflect_for_want_of_a_channel_at_the_same_wavevector_of_this_cell": {"lower grain": 6.0, "upper grain": 5.0}, "change_in_the_resistance_on_every_other_k_point_percent": 0.8}}, "its_range_across_methods_as_percent_of_their_mean": 9.1, "resistivity_that_one_such_boundary_across_a_line_every_10_nm_would_add_uOhm_cm": {"r²SCAN": 8.74, "PBEsol": 8.44, "LAK": 9.25}, "the_clean_boundary": {"r²SCAN_energy_J_m2": 2.08, "specific_resistance_fOhm_m2": {"r²SCAN": 0.838, "PBEsol": 0.813, "LAK": 0.886}}, "added_resistance": {"fOhm_m2": {"r²SCAN": 0.036, "PBEsol": 0.031, "LAK": 0.038}, "as_percent_of_the_clean": {"r²SCAN": 4.3, "PBEsol": 3.9, "LAK": 4.3}, "agreement": "Every method has the resistance rise.", "fOhm_m2_on_every_other_k_point": {"r²SCAN": 0.031, "PBEsol": 0.027, "LAK": 0.036}}, "the_boundary": {"about": "In r²SCAN, against the perfect crystal with as many atoms. An atom is disturbed if its dozen or so nearest neighbours lie, as a root mean square, over 0.27 Å from their places on either side. Those counts, the distances and the holes are of the host's atoms alone. A guest's neighbours reach to 1.25 times its shortest bond to another element, allowing for the atoms' sizes.", "guests": [{"height_over_the_boundary's_plane_A": -0.9, "neighbours_A": [["Mo", 2.08], ["Mo", 2.09], ["Mo", 2.11], ["Mo", 2.12], ["Mo", 2.28], ["Mo", 2.56]], "Voronoi_volume_A3": 10.9, "Bader_charge_e": -1.26}], "the_guest_in_the_bulk": {"sort": "an added atom", "neighbours_A": [["Mo", 1.94], ["Mo", 1.94], ["Mo", 2.12], ["Mo", 2.2], ["Mo", 2.28], ["Mo", 2.42]], "Voronoi_volume_A3": 9.8, "Bader_charge_e": -1.28}, "farthest_that_a_host_atom_moved_A": 0.22, "with_the_guests": {"repeat's_area_A2": 139.7, "excess_volume_A3_per_A2": 0.28, "disturbed_atoms_per_nm2": 32.9, "thickness_of_their_layer_A": 5.4, "change_in_pairs_within_3.8_A_per_nm2": {"Mo–Mo": -10.0}, "shortest_distances_A": {"Mo–Mo": {"here": 2.51, "in_the_bulk": 2.73}}, "roomiest_hole's_distance_to_its_atoms_A": {"here": 2.12, "in_the_bulk": 1.76}}, "clean": {"repeat's_area_A2": 139.7, "excess_volume_A3_per_A2": 0.24, "disturbed_atoms_per_nm2": 31.5, "thickness_of_their_layer_A": 5.3, "change_in_pairs_within_3.8_A_per_nm2": {"Mo–Mo": -8.6}, "shortest_distances_A": {"Mo–Mo": {"here": 2.5, "in_the_bulk": 2.73}}, "roomiest_hole's_distance_to_its_atoms_A": {"here": 2.09, "in_the_bulk": 1.76}}}, "structure": {"repeat_in_the_plane_A": [[10.4499, 0.0, 0.0], [0.0, 13.3676, 0.0]], "lower_crystal": {"fills_the_heights_below_A": 0.0, "vectors_A": [[-5.225, 0.0, 0.0], [0.0, -13.3676, 0.0], [0.475, 5.1985, 0.2239]], "atoms_A": [["Mo", 2.375, 4.085, -0.112]]}, "atoms_between_A": [["Mo", 8.076, 9.288, 0.102], ["Mo", 2.848, 9.286, 0.102], ["Mo", 3.329, 1.113, 0.342], ["Mo", 8.553, 1.114, 0.344], ["Mo", 3.797, 6.311, 0.556], ["Mo", 9.026, 6.312, 0.565], ["Mo", 4.27, 11.515, 0.777], ["Mo", 9.497, 11.514, 0.779], ["Mo", 9.976, 3.341, 1.021], ["Mo", 4.753, 3.338, 1.023], ["Mo", 5.225, 8.543, 1.217], ["Mo", 0.0, 8.541, 1.219], ["Mo", 5.701, 0.372, 1.462], ["Mo", 0.477, 0.375, 1.462], ["Mo", 6.181, 5.564, 1.683], ["Mo", 0.955, 5.565, 1.683], ["Mo", 6.646, 10.775, 1.902], ["Mo", 1.42, 10.774, 1.905], ["Mo", 7.128, 2.599, 2.141], ["Mo", 1.899, 2.601, 2.142], ["Mo", 2.373, 7.797, 2.335], ["Mo", 7.602, 7.795, 2.34], ["Mo", 2.851, 13.002, 2.583], ["Mo", 8.077, 12.999, 2.584], ["Mo", 3.335, 4.821, 2.803], ["Mo", 8.566, 4.818, 2.808], ["Mo", 3.789, 10.032, 3.009], ["Mo", 9.017, 10.029, 3.011], ["Mo", 4.277, 1.863, 3.274], ["Mo", 9.502, 1.861, 3.276], ["Mo", 4.739, 7.041, 3.43], ["Mo", 9.973, 7.048, 3.467], ["Mo", 5.214, 12.256, 3.686], ["Mo", 10.436, 12.252, 3.693], ["Mo", 0.495, 4.082, 3.949], ["Mo", 5.719, 4.082, 3.95], ["Mo", 6.169, 9.288, 4.115], ["Mo", 0.939, 9.279, 4.122], ["Mo", 6.653, 1.118, 4.367], ["Mo", 1.424, 1.122, 4.368], ["Mo", 7.123, 6.291, 4.571], ["Mo", 1.897, 6.289, 4.572], ["Mo", 2.36, 11.516, 4.831], ["Mo", 7.583, 11.511, 4.843], ["Mo", 2.869, 3.358, 5.058], ["Mo", 8.096, 3.359, 5.063], ["Mo", 3.312, 8.542, 5.227], ["Mo", 8.546, 8.539, 5.242], ["Mo", 3.805, 0.379, 5.505], ["Mo", 9.028, 0.373, 5.505], ["Mo", 4.285, 5.534, 5.705], ["Mo", 9.503, 5.547, 5.718], ["Mo", 9.913, 10.739, 5.904], ["Mo", 4.689, 10.741, 5.91], ["Mo", 5.663, 7.776, 6.207], ["Mo", 0.01, 2.637, 6.21], ["Mo", 5.236, 2.637, 6.215], ["Mo", 0.474, 7.815, 6.348], ["Mo", 6.157, 13.001, 6.546], ["Mo", 0.922, 12.998, 6.552], ["Mo", 1.485, 4.793, 6.911], ["Mo", 6.713, 4.795, 6.919], ["Mo", 1.857, 9.97, 7.03], ["Mo", 7.108, 9.993, 7.053], ["Mo", 2.409, 1.975, 7.234], ["Mo", 7.635, 1.962, 7.237], ["Mo", 2.852, 7.074, 7.359], ["Mo", 8.132, 7.063, 7.386], ["Mo", 3.177, 12.403, 7.784], ["Mo", 8.426, 12.383, 7.797], ["O", 6.045, 8.312, 8.176], ["Mo", 3.88, 4.036, 8.183], ["Mo", 9.095, 4.039, 8.187], ["Mo", 4.126, 9.144, 8.261], ["Mo", 9.481, 9.109, 8.272], ["Mo", 10.328, 1.049, 8.4], ["Mo", 5.109, 1.056, 8.403], ["Mo", 0.101, 6.308, 8.445], ["Mo", 5.33, 6.338, 8.465], ["Mo", 0.24, 11.417, 8.61], ["Mo", 5.426, 11.524, 8.614], ["Mo", 2.65, 6.032, 9.659], ["Mo", 7.915, 5.998, 9.693], ["Mo", 7.923, 1.652, 9.706], ["Mo", 2.696, 1.647, 9.707], ["Mo", 7.968, 10.643, 9.736], ["Mo", 2.743, 10.68, 9.743], ["Mo", 6.45, 3.813, 9.984], ["Mo", 1.246, 3.814, 10.002], ["Mo", 1.382, 8.403, 10.004], ["Mo", 6.646, 8.348, 10.196], ["Mo", 1.418, 12.874, 10.375], ["Mo", 6.667, 12.853, 10.385], ["Mo", 10.314, 6.072, 10.963], ["Mo", 5.124, 1.695, 10.968], ["Mo", 10.347, 1.695, 10.968], ["Mo", 5.074, 6.057, 10.97], ["Mo", 5.148, 10.508, 11.011], ["Mo", 10.371, 10.515, 11.016], ["Mo", 3.7, 8.309, 11.492], ["Mo", 8.939, 8.301, 11.523], ["Mo", 8.884, 3.856, 11.533], ["Mo", 3.659, 3.858, 11.536], ["Mo", 3.782, 12.807, 11.549], ["Mo", 9.002, 12.802, 11.557], ["Mo", 2.235, 6.103, 12.234], ["Mo", 7.467, 6.084, 12.262], ["Mo", 7.498, 1.682, 12.29], ["Mo", 2.273, 1.68, 12.291], ["Mo", 2.291, 10.554, 12.318], ["Mo", 7.524, 10.562, 12.327], ["Mo", 0.866, 8.315, 12.888], ["Mo", 0.842, 3.885, 12.899], ["Mo", 6.067, 3.88, 12.904], ["Mo", 6.085, 8.307, 12.906], ["Mo", 0.872, 12.799, 12.96], ["Mo", 6.098, 12.795, 12.966], ["Mo", 9.857, 6.094, 13.585], ["Mo", 4.624, 6.091, 13.588], ["Mo", 4.642, 1.662, 13.603], ["Mo", 9.869, 1.662, 13.605], ["Mo", 4.656, 10.549, 13.615], ["Mo", 9.882, 10.546, 13.623], ["Mo", 3.226, 8.317, 14.241], ["Mo", 8.459, 8.315, 14.248], ["Mo", 3.22, 3.883, 14.251], ["Mo", 8.45, 3.878, 14.258], ["Mo", 3.246, 12.8, 14.273], ["Mo", 8.472, 12.802, 14.276], ["Mo", 1.787, 6.097, 14.926], ["Mo", 7.012, 6.097, 14.93], ["Mo", 7.032, 10.55, 14.948], ["Mo", 1.81, 10.553, 14.95], ["Mo", 7.026, 1.652, 14.951], ["Mo", 1.801, 1.653, 14.952], ["Mo", 5.603, 3.87, 15.6], ["Mo", 0.379, 3.87, 15.602], ["Mo", 0.379, 8.324, 15.603], ["Mo", 5.599, 8.325, 15.604], ["Mo", 5.617, 12.786, 15.622], ["Mo", 0.396, 12.787, 15.625]], "upper_crystal": {"fills_the_heights_above_A": 15.949, "vectors_A": [[0.0, -4.4559, 0.0], [5.225, 0.0, 0.0], [-1.425, 2.2279, 0.6717]], "atoms_A": [["Mo", 10.826, 12.785, 15.613]]}}, "run_times": ["relaxations of the guest in the boundary's holes, on the learned potential PET-MAD (282 atoms): 1,142 s on 32 vCPUs (AMD EPYC).", "r²SCAN relaxation of the boundary with its guest, in our DFT code (282 atoms): 26 s on one H200.", "r²SCAN single points of the grains' perfect crystals, in our DFT code, 2 runs (1 atoms): 9 to 13 s each on one H200.", "r²SCAN relaxation of the clean boundary, in our DFT code (280 atoms): 13 s on one H200.", "relaxations of the guest in the perfect crystal's holes, on the learned potential PET-MAD (145 atoms): 72 s on 32 vCPUs (AMD EPYC).", "r²SCAN relaxation of the guest in the perfect crystal, in our DFT code, 3 runs (144 to 145 atoms): 22 to 33 s each on one H200.", "r²SCAN single point of the perfect supercell, in our DFT code, 2 runs (144 atoms): 8 to 79 s each on one H200.", "r²SCAN single point of the guest in the perfect crystal, in our DFT code (145 atoms): 90 s on one H200.", "PBEsol relaxation of the bulk, in our DFT code (1 atoms): 7 s on 16 vCPUs (AMD EPYC).", "PBEsol single point of the guest in the perfect crystal, in our DFT code (145 atoms): 57 s on one H200.", "PBEsol single point of the perfect supercell, in our DFT code (144 atoms): 38 s on one H200.", "RPBE relaxation of the bulk, in our DFT code (1 atoms): 9 s on 16 vCPUs (AMD EPYC).", "RPBE single point of the guest in the perfect crystal, in our DFT code (145 atoms): 58 s on one H200.", "RPBE single point of the perfect supercell, in our DFT code (144 atoms): 38 s on one H200.", "r²SCAN single point of the bicrystal with its guests, in our DFT code (282 atoms): 202 s on one H200.", "PBEsol single point of the bicrystal with its guests, in our DFT code (282 atoms): 94 s on one H200.", "PBEsol single points of the grains' perfect crystals, in our DFT code (1 atoms): 11 s on one H200.", "RPBE single point of the bicrystal with its guests, in our DFT code (282 atoms): 93 s on one H200.", "RPBE single points of the grains' perfect crystals, in our DFT code (1 atoms): 14 s on one H200.", "r²SCAN single point of the bicrystal, in our DFT code (280 atoms): 155 s on one H200.", "PBEsol single point of the bicrystal, in our DFT code (280 atoms): 84 s on one H200.", "RPBE single point of the bicrystal, in our DFT code (280 atoms): 87 s on one H200.", "r²SCAN transmission in our DFT code, 2 runs (406 to 407 atoms): 482 to 498 s each on one H200.", "PBEsol transmission in our DFT code, 2 runs (406 to 407 atoms): 444 s each on one H200.", "LAK transmission in our DFT code, 2 runs (406 to 407 atoms): 528 to 537 s each on one H200.", "r²SCAN relaxation of the boundary with its guests taken out again, in our DFT code (280 atoms): 21 s on one H200."]}